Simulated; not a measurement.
{"film": "amorphous SiOₓ with x = 1.5", "gas": "O₂", "method": "Plane-wave PAW DFT in VASP 6.6.1, at Γ, in fixed periodic cells with one neutral molecule or atom of the gas. The learned potential PET-MAD-S 1.6, with D3, proposed the sites and paths, and chose the optimiser's steps. It knows no spin, so it was shown N₂ in place of O₂. The search can therefore miss places where O₂ takes an electron from the film or reacts with it. Any structure here was then relaxed on r²SCAN+rVV10's own forces, with a cutoff of 400 eV and VASP's standard PAW datasets for most non-metals. Those settings also gave the vibrations, and leave multiple bonds such as N₂'s about 1% too long. Energies are single points at those structures, with more accurate datasets and a cutoff of 600 eV, in r²SCAN+rVV10, rev-vdW-DF2, PBE0-D3(BJ) and r²SCAN. The last lacks long-range dispersion, and any of them may prefer another site or path than the first's. O₂ is held in its triplet. Energies have no zero-point or thermal term, unless they say so.", "cells": "The film is modelled by 5 periodic cells, with no surface, which were chosen from 12 for a low energy and a wide gap. Each was built from chosen groups, with no dangling bond, by Wooten, Winer and Weaire's bond switching on our own rough springs, at a chosen 2.2 g/cm³, so its chemistry is assumed, and a deposited film has more defects. The learned potential PET-MAD-S 1.6 then relaxed each, with or without a brief anneal, and kept whichever of 60 or more local disturbances lowered it, and r²SCAN+rVV10 relaxed it to zero stress. This case tried 5 of them, with their atoms relaxed again in VASP.", "check_against_measurements": "This case has no verdict of its own. r²SCAN+rVV10's medians, with zero-point energy, were compared with measurements by marks that were set beforehand. For He, Ne, H₂, O₂, Ar and N₂ in plain, melt-quenched amorphous SiO₂ they're 0.07 eV from silica glass's heats of solution on average, and five bind too strongly. That passes the mark of 0.1 eV, but is 64% of their mean size, so it shows little more than that they're small. SiO₂ of ordinary density that was built by bond switching does the same.", "known_errors": "These are in r²SCAN+rVV10, with percentages of the values' mean size. A case's cells scatter by 0.12 eV (33%) on average, as a standard deviation, so a median of five is itself rough. In cells of 22 films, nearly all of light elements, eight k-points, relaxing at the final settings, or single points in a second code (our DFT code) each moved the value by at most 0.006 eV (under 2%) on average, as did eight copies of the cell with one molecule, in the learned potential. A harder search from another seed found a site more than 0.05 eV lower in 1 of 30 cells, by 0.38 eV (57% of that one).", "film_alone": {"atoms_in_a_cell": {"Si": 44, "O": 66}, "density_g_per_cm3": 2.21, "median_gap_at_Γ_eV": {"r²SCAN+rVV10": 3.02, "rev-vdW-DF2": 2.71, "PBE0-D3(BJ)": 4.58, "r²SCAN": 3.06}}, "definitions": "A cell's energy of solution is that of moving one molecule or atom from the vacuum to the lowest site found in that cell, and is negative where it binds. The gas has to stay whole, with no new covalent bond, though it may bind to a metal's ion, and H₂O, NH₃, HF and H₂ to any cation. The potential relaxed it from dozens of starts in each cell, and r²SCAN+rVV10 from the lowest few of those. A real film also has rare sites that cells so small lack, which could hold the first of a gas more tightly. The gas's vibrations are harmonic, with the film held. One whose force constant is negative or under 0.05 eV/Å² is listed as soft, and is raised to that wherever it's used. The film's strain energy is that of its atoms as they stand, with the gas taken away, minus the relaxed film's. Two of the film's atoms count as bonded up to 0.33 Å beyond their covalent radii's sum, but not a metal to a metal, Si or Ge, nor two cations that only share an edge. A bond is listed as broken or made only if their distance also changes by more than 0.5 Å.", "cells_with_a_value": 5, "free_gas_in_r²SCAN+rVV10": {"bonds_Å": [1.224], "wavenumbers_per_cm": [1640]}, "median_energy_of_solution_eV": {"r²SCAN+rVV10": -0.32, "rev-vdW-DF2": -0.24, "PBE0-D3(BJ)": -0.19, "r²SCAN": -0.09}, "methods_with_dispersion_agree": {"on_the_sign": true, "spread_eV": 0.13, "as_a_percent_of_r²SCAN+rVV10's": 41}, "r²SCAN+rVV10's_median_with_the_gas's_zero-point_energy_eV": -0.29, "by_cell": {"cell 1": {"energy_above_the_free_gas_eV": {"r²SCAN+rVV10": -0.32, "rev-vdW-DF2": -0.27, "PBE0-D3(BJ)": -0.22, "r²SCAN": -0.1}, "r²SCAN+rVV10": {"zero-point_energy_above_the_free_gas's_eV": 0.02, "gas's_wavenumbers_per_cm": [40, 60, 60, 90, 110, 1630], "gas's_bonds_Å": [1.224], "nearest_contacts_Å": "O···O 2.93, O···O 3.06, O···O 3.10, O···O 3.13, O···O 3.14, O···O 3.17", "gas's_Bader_charge": -0.02, "gas's_share_of_its_free_spin": 0.99, "from_its_centre_to_the_untouched_film's_nearest_atom_Å": 2.99, "film's_largest_move_Å": "O 0.04", "film's_strain_energy_eV": 0.0, "film's_bonds_changed": "none", "gas's_atoms_from_its_centre_Å": "O -0.36 -0.14 0.48; O 0.36 0.14 -0.48", "film's_atoms_within_4_Å_of_that_centre": "O -1.65 -1.76 -1.79; O 0.41 2.14 2.43; O -1.75 1.96 -1.94; O 2.05 -2.39 0.99; O 3.17 0.68 -1.11; O 2.53 2.24 0.83; O 0.40 -1.95 2.97; Si -1.37 -1.08 -3.26; O -2.86 -0.19 2.37; Si -1.19 1.25 -3.32; Si 1.38 3.12 1.59; Si 0.96 -3.07 1.96; O -0.23 -3.66 1.05"}}, "cell 2": {"energy_above_the_free_gas_eV": {"r²SCAN+rVV10": -0.32, "rev-vdW-DF2": -0.27, "PBE0-D3(BJ)": -0.14, "r²SCAN": -0.08}, "r²SCAN+rVV10": {"zero-point_energy_above_the_free_gas's_eV": 0.03, "gas's_wavenumbers_per_cm": [50, 70, 80, 120, 200, 1540], "gas's_bonds_Å": [1.231], "nearest_contacts_Å": "O···O 2.83, O···Si 2.88, O···O 2.88, O···O 2.97, O···Si 3.00, O···O 3.06", "gas's_Bader_charge": -0.08, "gas's_share_of_its_free_spin": 0.96, "from_its_centre_to_the_untouched_film's_nearest_atom_Å": 2.82, "film's_largest_move_Å": "O 0.08", "film's_strain_energy_eV": 0.01, "film's_bonds_changed": "none", "gas's_atoms_from_its_centre_Å": "O 0.17 -0.38 0.46; O -0.17 0.38 -0.46", "film's_atoms_within_4_Å_of_that_centre": "O 2.82 -0.38 -0.51; O -1.96 0.65 2.11; O -2.71 -1.40 0.43; Si -2.22 -0.98 1.95; Si 3.05 -0.97 1.02; O 1.70 -0.38 -2.91; O -3.24 0.58 -1.11; O -1.62 2.55 -1.88; Si 2.40 0.64 2.68; O 1.11 3.31 1.12; O 0.79 -2.76 2.29; Si 3.11 -0.51 -2.11; O -0.78 0.04 -3.75; Si -0.73 -2.56 2.81; Si -3.69 -0.94 -0.78; O 1.87 3.11 -1.39; O 1.20 0.25 3.74"}}, "cell 3": {"energy_above_the_free_gas_eV": {"r²SCAN+rVV10": -0.32, "rev-vdW-DF2": -0.23, "PBE0-D3(BJ)": -0.19, "r²SCAN": -0.09}, "r²SCAN+rVV10": {"zero-point_energy_above_the_free_gas's_eV": 0.02, "gas's_wavenumbers_per_cm": ["soft", 60, 70, 80, 110, 1630], "gas's_bonds_Å": [1.224], "nearest_contacts_Å": "O···O 2.99, O···O 3.00, O···O 3.06, O···O 3.10, O···O 3.11, O···O 3.14", "gas's_Bader_charge": -0.02, "gas's_share_of_its_free_spin": 0.99, "from_its_centre_to_the_untouched_film's_nearest_atom_Å": 2.99, "film's_largest_move_Å": "O 0.04", "film's_strain_energy_eV": 0.0, "film's_bonds_changed": "none", "gas's_atoms_from_its_centre_Å": "O -0.18 -0.38 0.44; O 0.18 0.38 -0.44", "film's_atoms_within_4_Å_of_that_centre": "O -0.74 2.00 2.16; O 0.86 -2.40 -1.67; O -2.83 0.80 -1.51; O -1.38 -3.05 -0.27; O 1.45 -1.35 2.85; O 2.54 2.39 0.04; Si 0.68 1.86 2.97; O -0.92 1.61 -3.09; O -3.22 -1.50 0.70; O -2.56 2.57 0.36; O 1.36 0.28 -3.52; Si -0.27 -3.54 -1.34; O 1.40 2.65 -2.41; Si -2.27 0.72 -3.02; Si -1.64 3.20 1.50; O 3.08 -2.43 -0.25; Si 0.62 1.72 -3.51; O -1.92 -0.84 -3.36; Si -2.48 -2.94 0.94; Si 2.48 -2.57 -1.75"}}, "cell 4": {"energy_above_the_free_gas_eV": {"r²SCAN+rVV10": -0.32, "rev-vdW-DF2": -0.22, "PBE0-D3(BJ)": -0.18, "r²SCAN": -0.07}, "r²SCAN+rVV10": {"zero-point_energy_above_the_free_gas's_eV": 0.03, "gas's_wavenumbers_per_cm": [50, 90, 100, 120, 140, 1630], "gas's_bonds_Å": [1.224], "nearest_contacts_Å": "O···O 2.88, O···O 2.92, O···O 3.07, O···O 3.07, O···O 3.07, O···O 3.13", "gas's_Bader_charge": -0.02, "gas's_share_of_its_free_spin": 0.99, "from_its_centre_to_the_untouched_film's_nearest_atom_Å": 2.83, "film's_largest_move_Å": "O 0.07", "film's_strain_energy_eV": 0.01, "film's_bonds_changed": "none", "gas's_atoms_from_its_centre_Å": "O -0.25 0.06 -0.55; O 0.25 -0.06 0.55", "film's_atoms_within_4_Å_of_that_centre": "O -0.80 2.64 0.86; O -1.37 -2.43 0.83; O 2.16 1.95 -0.80; O 2.27 -2.13 -0.48; O -0.11 -2.96 -1.34; Si -0.82 3.28 -0.66; O -3.27 -0.86 -0.89; Si 3.35 -1.09 0.15; O 3.03 -0.69 1.69; O -2.76 -0.58 2.15; Si 3.25 0.80 -1.27; Si -2.19 -2.08 2.17; O 0.50 0.88 -3.60; Si -1.37 -3.46 -0.44; Si -2.51 2.16 -1.81; Si 1.50 -3.14 -1.50; Si 1.44 3.34 -1.26; Si -3.79 0.66 -0.55; Si -1.45 2.74 2.35; O -0.11 0.23 3.93; O -2.08 1.30 -3.13"}}, "cell 5": {"energy_above_the_free_gas_eV": {"r²SCAN+rVV10": -0.29, "rev-vdW-DF2": -0.24, "PBE0-D3(BJ)": -0.22, "r²SCAN": -0.11}, "r²SCAN+rVV10": {"zero-point_energy_above_the_free_gas's_eV": 0.02, "gas's_wavenumbers_per_cm": ["soft", 60, 70, 80, 100, 1640], "gas's_bonds_Å": [1.224], "nearest_contacts_Å": "O···O 3.10, O···O 3.17, O···O 3.19, O···O 3.30, O···O 3.35, O···O 3.36", "gas's_Bader_charge": -0.01, "gas's_share_of_its_free_spin": 0.99, "from_its_centre_to_the_untouched_film's_nearest_atom_Å": 3.03, "film's_largest_move_Å": "O 0.03", "film's_strain_energy_eV": 0.0, "film's_bonds_changed": "none", "gas's_atoms_from_its_centre_Å": "O 0.42 0.42 0.14; O -0.42 -0.42 -0.14", "film's_atoms_within_4_Å_of_that_centre": "O 0.63 0.21 -2.98; O 1.35 -2.08 1.90; O -2.08 2.38 -0.11; O 2.45 -1.33 -1.88; O -0.81 2.28 -2.42; Si -1.15 3.22 -1.15; O 3.39 -1.07 0.62; O 2.38 0.13 2.77; Si 2.73 -1.28 2.07; Si 1.98 -0.62 -3.26; Si -0.28 1.36 -3.63; O -3.84 0.47 -0.53"}}}, "run_times": ["r²SCAN+rVV10 relaxation and vibrations of the free gas, in VASP (2 atoms): 442 s on 16 vCPUs (AMD EPYC).", "single points in r²SCAN+rVV10, then rev-vdW-DF2, then r²SCAN, then PBE0-D3(BJ), in VASP, 16 runs (2 to 112 atoms): 340 to 4,656 s each on 16 vCPUs (AMD EPYC, Intel Xeon).", "r²SCAN+rVV10 relaxation of the film alone, in VASP, 8 runs (110 atoms): 192 to 2,925 s each on 16 vCPUs (AMD EPYC, Intel Xeon).", "the search for sites and paths with the learned potential PET-MAD-S 1.6, 5 runs (112 atoms): 1,796 to 4,356 s each on 16 vCPUs (AMD EPYC, Intel Xeon).", "r²SCAN+rVV10 relaxation of the gas at a site, in VASP, 18 runs (112 atoms): 407 to 2,873 s each on 16 vCPUs (AMD EPYC, Intel Xeon).", "r²SCAN+rVV10 search for the saddle at a top, in VASP, 13 runs (112 atoms): 756 to 5,040 s each on 16 vCPUs (AMD EPYC, Intel Xeon).", "r²SCAN+rVV10 relaxations from both sides of the highest top, in VASP, 5 runs (112 atoms): 2,258 to 4,587 s each on 16 vCPUs (AMD EPYC).", "single points in r²SCAN+rVV10, in VASP, 10 runs (110 atoms): 245 to 683 s each on 16 vCPUs (AMD EPYC, Intel Xeon).", "r²SCAN+rVV10 vibrations of the gas in the held film, in VASP, 10 runs (112 atoms): 1,086 to 2,444 s each on 16 vCPUs (AMD EPYC, Intel Xeon)."]}